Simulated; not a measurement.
{"formula": "MoCr", "space_group": "Pm-3m", "property": "magnetic moments under pressure", "method": {"name": "r²SCAN, from cells of slightly less and more volume with the shape and atoms relaxed, at 0 K", "program": "dft", "known_error": "In our tests of r²SCAN on three strongly magnetic metals, the net moment's fall with pressure was within 12% of the measured one in two of them, but three times too small in YFe₂, and in 29 crystals whose d ln m/d ln V was 1 or more, another meta-GGA found no magnetic order in half, and typically differed by a factor of two in the rest."}, "notes": ["The remaining notes are on the crystal's structure and ground state.", "r²SCAN puts the magnetic metals Cr, Fe and Co too low in energy beside many of their compounds, so one that has been made can seem unstable, most of all where that element is among its competing phases."], "caution": "The crystal's structure or ground state is in some doubt; see the notes after the results.", "structure": {"cell": {"a": 3.012}, "sites": [["Mo", "1a", 0, 0, 0], ["Cr", "1b", 0.5, 0.5, 0.5]], "relaxed_in": "r²SCAN", "starting_structure": "a calculated one from the Alexandria database"}, "values": {"log_moment_slope_with_log_volume": 8.99, "hydrostatic_bulk_modulus_GPa": 222}, "ground_state": {"method": "r²SCAN", "program": "dft", "energy_above_hull_meV_per_atom": 177, "magnetic_order": "ferrimagnetic"}, "notes_on_the_results": {"notes": ["With 2% less and more volume (steps of 0.02 in ln V), and the shape and atoms relaxed, in the same magnetic order, the pressure changes by +4.70 and −4.20 GPa, which is a bulk modulus of 222 GPa.", "The integral of the spin density's size, which is 0.74 μB per atom, changes by −18.15% when squeezed and by +17.83% when stretched, so d ln m/d ln V is 8.99. The net moment changes by −0.018 and +0.004 μB per formula unit.", "The remaining notes are on the crystal's structure and ground state.", "Another structure of this formula, one from the Materials Project in space group Cmmm, lies 50 meV per atom below the crystal.", "DFT often gives a metal weak moments that the real one lacks, so this one's may not be real."]}, "run_times": {"this_property": ["r²SCAN relaxation in a fixed cell, 3 runs (2 atoms, 8,788 k-points, spin-polarised, 1 step): 16 to 17 s each on 4 vCPUs (Intel Xeon), summing to 49 s."]}}